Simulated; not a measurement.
{"property": "core-level binding energies and their shifts (XPS)", "surface": "bare β-Si₃N₄(10-10)", "species": "O3 (ozone), adsorbed whole. 2 of its O are each bonded to 1 Si of the surface. Within the slab 2 Si–N bonds opened and 1 N–N bond formed.", "structure_from": "r²SCAN+rVV10 in our DFT code relaxed it, after a search with a learned potential. It's the lowest structure found in which the adsorbate stays whole, and its reactions, which may lead lower, weren't searched for. In that functional it lies at -6.64 eV from the clean slab and the free adsorbate.", "series": ["Core levels after adsorption of oxidants on bare β-Si₃N₄(10-10), changing the oxidant"], "slab": "The slab was cut from the bulk crystal, with six planes of Si. Its lowest layers are held at the bulk's places, and their cut bonds are capped with H. Its top was annealed with the learned potential PET-MAD-S 1.6, and r²SCAN+rVV10 then chose among several forms. Here its cell has 36 Si, 48 N, 12 H and 3 O in all, on 1.32 nm², which makes 0.76 of the added species per nm². This is the cleaved face, on which half of the threefold Si atoms have sunk towards a fourth N. It has states in the gap.", "definition": "A binding energy is the energy that takes one electron out of that atom's core shell, with the other electrons relaxed and the nuclei held, as in the main line of an X-ray photoelectron spectrum (XPS). It counts from the clean face's vacuum level, with the substrate's own lines held where they are on the clean face, as spectra are aligned in practice. A measured spectrum counts from the sample's Fermi level, and so lies several eV lower, so it's the distances between the lines here, the substrate's included, that compare with one. A shift is this line less the other, so that a positive one is a higher binding energy. Its initial-state part is the change in the depth of the shell's Kohn–Sham level without a hole, and its final-state part is the rest, which is negative where the hole is better screened. Satellites, multiplets and vibrations are left out.", "method": "Plane-wave PAW DFT in VASP 6.6.1, in r²SCAN, HSE06 and PBEsol, all on that one structure, with a cutoff of 450 eV, real-space projectors, Gaussian smearing of 0.05 eV, the Γ point, and the Coulomb kernel cut off across the vacuum. The PAW files are Si_GW, N_GW, H and O. Each energy is the difference of two self-consistent total energies, with and without the hole (ΔSCF). The hole is spherical and has no spin, and the rest of the core is frozen. The runs have no spin. The electron leaves the slab. Our own classical correction turns the thin slab, with a hole in every cell, into a thick solid with one hole. It treats the hole as a charge in a layered dielectric (after Komsa and Pasquarello, Phys. Rev. Lett. 110, 095505, 2013), whose permittivity is the slab's own answer to a field in r²SCAN. With a hole the bands' fillings are held, with few or no empty bands, so VASP's warnings of too few bands and of their order are expected. The energy is minimised until a step gains under 3 meV, or for at most 16 steps (twice, if those still gain over 30), in PBEsol from the ground state's orbitals, and then in each other functional from the last one's. That aims at the state which grows out of the ground state, though where the hole pulls an empty level down, electrons can drift into it. Charges are Bader's, from critic2, and count the hole's own. They're only a rough guide to a shift, since a hole makes its atom's basin swell, and the border between two atoms of one element moves easily. So a species' gain of Bader electrons overstates what the hole draws from the slab, most of all where its atom is bonded to the surface. A bond here is a distance within about 0.4 Å of the sum of two covalent radii.", "scale": "The calculation gives only differences, so each functional is made to match one measured line of each element, which no shift depends on: O 1s at 539.9 eV in H2O gas (as given by Ozaki et al., 2016); Si 2p3/2 at 107.1 eV in SiH4 gas (our estimate from the 107.3 eV that Ozaki et al., 2016 give for Si 2p, which we take for the doublet's centre); N 1s at 405.52 eV in NH3 gas (as given by Jana and Herbert, 2023).", "known_errors": "Our lab check was on OH, water and small molecules on oxides, half of them on TiO₂. r²SCAN missed 14 measured shifts between two lines of one element in one sample by 0.30 eV on average, or 11% of their mean size (HSE06 by 0.31 eV and PBEsol by 0.29 eV), and by 1.1 at most, and had the right sign in 14 of the 14 of 0.2 eV or more. It missed 4 distances between lines of unlike elements by 0.34 eV on average, or 0.16% (HSE06 by 0.26 eV and PBEsol by 0.53 eV), and by 0.5 at most. That met our own marks. It had no case like this one, with such a species on this sort of substrate, so these values' errors may be larger. On the molecules by which we chose the PAW files, r²SCAN's shifts differed on average from those of all-electron PySCF, whose whole core relaxes, by 0.03 eV for O (2%; 8 molecules; 0.05 eV in the final-state part alone), 0.18 eV for Si (7%; 6 molecules; 0.11 eV in the final-state part alone) and 0.04 eV for N (1%; 8 molecules; 0.02 eV in the final-state part alone). In tests on a few insulators and semiconductors, a line moved by 0.03 eV on average and 0.16 at most with the holes twice as far apart, at the same coverage (21 holes, in PBEsol); by 0.03 eV on average and 0.10 at most with a thicker slab (9 holes, in PBEsol); by 0.01 eV on average and 0.08 at most with a finer k-mesh (15 holes, in PBEsol); by 0.03 eV on average and 0.13 at most with a cutoff of 600 eV and exact projectors (9 holes, in r²SCAN). Between our thin slabs of one compound, the distance of the substrate's own lines from each other varies by up to about 0.4 eV (0.7 in SrTiO₃). No shift of a surface species from a free molecule was checked against measurements, and such a one also has the error of the face's vacuum level. The lines are for this coverage, and include the field of the species in the other cells. In three PBEsol tests outside metals, a quarter of the coverage moved a line by 0.14 to 0.37 eV, or 14 to 27% of the species' change to the vacuum level. A line also depends on its structure: bonds 0.02 Å shorter moved one molecule's Hf 4f by 0.22 eV.", "substrate": {"about": "Its own lines are of a hole on one atom near the clean slab's middle, which is only 2 Å under its outermost atoms, moved by their initial-state shifts to the mean of that element's atoms there.", "binding_energy_eV": {"Si 2p3/2": {"r²SCAN": 107.39, "HSE06": 107.44, "PBEsol": 107.27}, "N 1s": {"r²SCAN": 403.51, "HSE06": 403.59, "PBEsol": 403.66}}, "standard_deviation_of_those_atoms'_levels_in_r²SCAN_eV": {"Si": 0.34, "N": 0.62}, "electronic_permittivity_in_the_slab's_middle_in_r²SCAN": 3.9, "change_of_the_vacuum_level_from_the_clean_face's_in_r²SCAN_eV": 0.25}, "lines": [{"line": "O 1s", "atom": "O1", "which_is": "O in O3, bonded to O, and to Si of the surface", "atoms_like_it_with_itself": 2, "bond_lengths_ang": {"O": [1.47], "surface Si": [1.69]}, "height_over_the_clean_face's_outermost_heavy_atom_ang": 2.1, "doubt": "Its energy was slow to settle, probably as electrons drifted into a level that the hole pulls down. So every functional's value may include some or all of that transfer, and a measured line may be split, or lie higher. ", "binding_energy_eV": {"r²SCAN": 538.28, "HSE06": 538.47, "PBEsol": 538.36}, "shifts": [{"from": "free O3's O bonded to O", "eV": {"r²SCAN": -3.47, "HSE06": -3.28, "PBEsol": -3.41}, "initial-state_part_in_r²SCAN_eV": -1.13, "final-state_part_in_r²SCAN_eV": -2.34}], "in_r²SCAN": {"bader_charge_without_and_with_the_hole_e": [-0.78, -0.45], "species'_gain_of_bader_electrons_with_the_hole": 0.35, "correction_for_the_hole's_images_already_included_eV": 2.12}}, {"line": "O 1s", "atom": "O2", "which_is": "O in O3, bonded to 2 O", "atoms_like_it_with_itself": 1, "bond_lengths_ang": {"O": [1.47, 1.47]}, "height_over_the_clean_face's_outermost_heavy_atom_ang": 2.1, "doubt": "Its energy was slow to settle, probably as electrons drifted into a level that the hole pulls down. So every functional's value may include some or all of that transfer, and a measured line may be split, or lie higher. ", "binding_energy_eV": {"r²SCAN": 540.24, "HSE06": 540.52, "PBEsol": 540.43}, "shifts": [{"from": "free O3's O bonded to 2 O", "eV": {"r²SCAN": -7.06, "HSE06": -7.0, "PBEsol": -6.82}, "initial-state_part_in_r²SCAN_eV": -3.96, "final-state_part_in_r²SCAN_eV": -3.1}], "in_r²SCAN": {"bader_charge_without_and_with_the_hole_e": [-0.07, -0.01], "species'_gain_of_bader_electrons_with_the_hole": 0.46, "correction_for_the_hole's_images_already_included_eV": 2.07}}, {"line": "Si 2p3/2", "atom": "Si3", "which_is": "surface Si bonded to 3 N, and to O of the species", "atoms_like_it_with_itself": 2, "bond_lengths_ang": {"N": [1.7, 1.72, 1.73], "species O": [1.69]}, "height_over_the_clean_face's_outermost_heavy_atom_ang": 0.4, "binding_energy_eV": {"r²SCAN": 107.74, "HSE06": 107.81, "PBEsol": 107.6}, "shifts": [{"from": "the substrate's own line", "eV": {"r²SCAN": 0.35, "HSE06": 0.37, "PBEsol": 0.33}, "initial-state_part_in_r²SCAN_eV": 0.09, "final-state_part_in_r²SCAN_eV": 0.26}], "in_r²SCAN": {"bader_charge_without_and_with_the_hole_e": [3.1, 3.12], "range_of_the_like_atoms'_initial-state_shifts_from_this_one_eV": [0.0, 0.11], "correction_for_the_hole's_images_already_included_eV": 1.98}}, {"line": "N 1s", "atom": "N4", "which_is": "surface N bonded to 3 Si", "atoms_like_it_with_itself": 1, "bond_lengths_ang": {"Si": [1.73, 1.74, 1.75]}, "height_over_the_clean_face's_outermost_heavy_atom_ang": -2.0, "binding_energy_eV": {"r²SCAN": 403.12, "HSE06": 403.2, "PBEsol": 403.26}, "shifts": [{"from": "the substrate's own line", "eV": {"r²SCAN": -0.4, "HSE06": -0.39, "PBEsol": -0.4}, "initial-state_part_in_r²SCAN_eV": -0.38, "final-state_part_in_r²SCAN_eV": -0.02}], "in_r²SCAN": {"bader_charge_without_and_with_the_hole_e": [-2.31, -1.73], "correction_for_the_hole's_images_already_included_eV": 1.81}}, {"line": "N 1s", "atom": "N5", "which_is": "surface N bonded to 3 Si", "atoms_like_it_with_itself": 1, "bond_lengths_ang": {"Si": [1.76, 1.76, 1.77]}, "height_over_the_clean_face's_outermost_heavy_atom_ang": -2.0, "binding_energy_eV": {"r²SCAN": 403.56, "HSE06": 403.66, "PBEsol": 403.69}, "shifts": [{"from": "the substrate's own line", "eV": {"r²SCAN": 0.05, "HSE06": 0.07, "PBEsol": 0.03}, "initial-state_part_in_r²SCAN_eV": 0.24, "final-state_part_in_r²SCAN_eV": -0.19}], "in_r²SCAN": {"bader_charge_without_and_with_the_hole_e": [-2.3, -1.74], "correction_for_the_hole's_images_already_included_eV": 1.81}}, {"line": "N 1s", "atom": "N6", "which_is": "surface N bonded to N and 2 Si", "atoms_like_it_with_itself": 2, "bond_lengths_ang": {"N": [1.59], "Si": [1.74, 1.81]}, "height_over_the_clean_face's_outermost_heavy_atom_ang": -0.1, "doubt": "Its energy was slow to settle, probably as electrons drifted into a level that the hole pulls down. So every functional's value may include some or all of that transfer, and a measured line may be split, or lie higher. ", "binding_energy_eV": {"r²SCAN": 404.07, "HSE06": 404.27, "PBEsol": 404.17}, "shifts": [{"from": "the substrate's own line", "eV": {"r²SCAN": 0.55, "HSE06": 0.68, "PBEsol": 0.51}, "initial-state_part_in_r²SCAN_eV": 0.78, "final-state_part_in_r²SCAN_eV": -0.23}], "in_r²SCAN": {"bader_charge_without_and_with_the_hole_e": [-1.5, -1.23], "range_of_the_like_atoms'_initial-state_shifts_from_this_one_eV": [0.0, 0.09], "correction_for_the_hole's_images_already_included_eV": 1.88}}, {"line": "Si 2p3/2", "atom": "Si7", "which_is": "surface Si bonded to 3 N", "atoms_like_it_with_itself": 1, "bond_lengths_ang": {"N": [1.64, 1.67, 1.68]}, "height_over_the_clean_face's_outermost_heavy_atom_ang": -0.1, "binding_energy_eV": {"r²SCAN": 108.52, "HSE06": 108.73, "PBEsol": 108.35}, "shifts": [{"from": "the substrate's own line", "eV": {"r²SCAN": 1.14, "HSE06": 1.29, "PBEsol": 1.08}, "initial-state_part_in_r²SCAN_eV": 1.14, "final-state_part_in_r²SCAN_eV": 0.0}], "in_r²SCAN": {"bader_charge_without_and_with_the_hole_e": [2.96, 2.78], "correction_for_the_hole's_images_already_included_eV": 1.89}}], "agreement_of_the_functionals": {"shifts_whose_sign_they_agree_on": 6, "shifts_whose_sign_they_disagree_on": 0, "other_shifts_within_0.1_eV_of_zero_in_one_or_more": 1, "their_mean_span": "0.13 eV, or 7% of the shifts' mean size"}, "clean_face's_top_atoms'_binding_energies_in_r²SCAN_eV": ["N bonded to 2 Si, 0.0 Å deep: 400.91", "Si bonded to 3 N, 0.1 Å deep: 108.28", "N bonded to 3 Si, 0.4 Å deep: 403.96", "Si bonded to 4 N, 0.7 Å deep: 106.92", "Si bonded to 4 N, 0.6 Å deep: 108.38", "N bonded to 4 Si, 1.9 Å deep: 404.13"], "structure": {"about": "In Å, with z along the outward normal. The atoms with lines are numbered, and the rest of the species and the slab's nearest atoms follow.", "cell_ang": [[11.558, 0.0, 0.0], [-1.572, 11.451, 0.0], [0.0, 0.0, 19.0]], "atoms": ["O1 0.00 0.00 0.00", "O2 0.37 -1.42 0.07", "Si3 -0.11 0.17 -1.68", "N4 1.35 1.81 -4.10", "N5 5.57 -2.01 -4.06", "N6 3.86 1.58 -2.22", "Si7 4.26 -3.56 -2.22", "O 1.83 -1.59 0.02", "N 5.06 0.55 -2.19", "N 3.22 -4.81 -2.38", "N 3.72 -1.99 -2.02", "N 5.89 -3.95 -2.14", "Si 2.03 -1.67 -1.65", "N -1.20 -0.94 -2.36", "N 1.50 -0.12 -2.18", "Si 2.47 0.88 -3.16", "N -0.67 1.76 -2.08", "Si 1.16 1.70 -5.83", "Si 4.42 3.10 -2.83", "Si 0.37 2.84 -3.09", "Si 4.60 -0.89 -3.12", "Si 6.87 -2.74 -3.11", "Si 5.54 -2.12 -5.83", "N 3.43 -0.18 -4.13", "N 6.14 2.99 -2.59", "Si 6.50 1.30 -2.82", "N 1.37 3.67 -2.09", "N 7.46 -1.62 -2.10", "N 2.21 2.90 -6.50", "N 4.24 3.05 -4.54", "N 1.71 0.12 -6.28", "N 3.90 -1.79 -6.28"]}, "run_times": ["the ground state of a slab in VASP, in PBEsol and then r²SCAN and then HSE06, with its answer to a field (99 atoms): 482 s on 16 vCPUs (Intel Xeon).", "a core hole of a slab in VASP, in PBEsol and then r²SCAN and then HSE06, 7 runs (99 atoms): 360 to 536 s each on 16 vCPUs (AMD EPYC, Intel Xeon)."]}